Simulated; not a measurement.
{"material": "amorphous Si₅₇Mg₄₃ oxynitride with 40% N", "family": "silicate glasses and oxynitrides", "design": {"base": "Si", "second": "Mg", "second_percent": 43, "third": null, "third_percent": 0, "fourth": null, "fourth_percent": 0, "nitrogen": 40}, "nominal_atomic_percent": {"Mg": 18.63, "N": 22.67, "O": 34.01, "Si": 24.69}, "method": "One cell of this glass, which learned potentials quenched from the melt and DFT then relaxed. One cell's values scatter about the glass's. Springs kept the hot anions from pairing. So fast a quench leaves more disorder than a real glass has, and the composition may really crystallise or unmix. VASP then calculated the cells in r²SCAN+rVV10 at one k-point, without spin. A cell counts as relaxed if no force is over 0.15 eV/Å. A learned potential proposes how the ions follow a strain or a field, and directions in which it slides are pinned. That can leave one cell's modulus a fifth too high. The moduli are Voigt's averages, an upper bound. Neighbours are counted within 1.32 times the cation's usual distance to its three nearest anions, and their means are over the cations. The mean bond length averages each kind of bond's median. The formation energy is from the elements' crystals and molecules, whose runs had their own cutoff and k-meshes, with no correction. The electrons' responses are plain r²SCAN's. The spectrum is of independent electrons on a finer mesh, with the empty bands raised by HSE06's shift. Tauc's line is fitted where α is 30,000 to 200,000 per cm, and no gap is given where it ends well below the cells' lowest transitions. The index is at 633 nm, from ε∞ in a finite field, with that spectrum's dispersion.", "check_against_measurements": {"summary": "Against measurements on dense films and bulk glasses of oxides and oxynitrides, this method's mean error, and its root-mean-square error in a change, were: density 1% low and 5% (45 cases); Young's modulus 18% low and 21% (29 cases); index 1% high and 3% (34 cases); dielectric constant κ 3% low and 37% (76 cases); Tauc gap 13% low and 23% (31 cases, and 1 with no value). Over amorphous materials of all sorts, they were 1% high and 2% for 50 bond lengths, and 1% high and 13% for 53 coordination numbers. No formation energy or thermal conductivity was compared.", "properties": {"density": {"bar": "met", "least_change_taken_as_resolved": "12%"}, "Young's modulus": {"bar": "missed, with an error in a change of 21% (23% among films), against a bar of 11% and 64% for predicting no change", "least_change_taken_as_resolved": "26%"}, "refractive index": {"bar": "missed, with an error in a change of 4.1% among films, against a bar of 3.5% and 19% for predicting no change", "least_change_taken_as_resolved": "7%"}, "dielectric constant κ": {"bar": "missed, with an error in a change of 37% (45% among films), against a bar of 15% and 90% for predicting no change", "least_change_taken_as_resolved": "45%"}, "Tauc gap": {"bar": "missed, with an error in a change of 23%, against a bar of 9% and 39% for predicting no change", "least_change_taken_as_resolved": "26%"}, "mean bond length": {"bar": "missed, with an error in a change of 2.7% among films, against a bar of 2% and 22% for predicting no change", "least_change_taken_as_resolved": "4%"}, "mean coordination number": {"bar": "missed, with an error in a change of 13% (15% among films), against a bar of 10% and 69% for predicting no change", "least_change_taken_as_resolved": "17%"}}}, "atoms_in_the_cell": {"Mg": 18, "N": 22, "O": 33, "Si": 24}, "density_g_per_cm3": 2.839, "youngs_modulus_gpa": 142.91, "mean_coordination": 4.214, "mean_bond_length_angstrom": 1.855, "formation_energy_ev_per_atom": -2.202, "static_dielectric_constant": 8.077, "refractive_index": 1.76, "tauc_gap_ev": 4.616, "bulk_modulus_gpa": 99.062, "shear_modulus_gpa": 56.73, "electronic_dielectric_constant": 3.032, "hse06_gap_between_levels_at_gamma_ev": 4.417, "failures": [], "structure_from_the_learned_potential": {"cubic_cell_side_angstrom": 10.447, "positions_angstrom": {"Mg": [[2.678, 7.119, 0.24], [9.767, 0.123, 8.049], [5.132, 9.318, 10.148], [1.303, 0.533, 6.114], [2.629, 1.25, 9.328], [4.612, 1.332, 7.305], [9.34, 4.44, 8.27], [3.674, 9.254, 6.696], [8.779, 2.586, 1.007], [0.483, 0.247, 2.736], [3.323, 3.811, 1.293], [6.195, 5.313, 0.282], [7.695, 4.152, 5.719], [7.734, 6.779, 4.305], [2.929, 8.372, 3.508], [6.155, 9.683, 4.593], [6.381, 0.29, 1.839], [0.021, 7.08, 8.606]], "N": [[4.769, 0.883, 9.345], [6.946, 6.268, 6.107], [1.91, 0.094, 0.504], [7.191, 9.234, 0.47], [7.584, 4.279, 1.43], [4.483, 7.444, 6.73], [9.879, 4.074, 0.159], [4.983, 3.324, 7.099], [2.339, 4.317, 6.191], [7.747, 9.205, 5.804], [8.442, 2.244, 5.071], [5.932, 5.793, 8.635], [10.053, 7.815, 4.646], [9.964, 5.875, 2.364], [5.441, 7.497, 3.995], [9.749, 10.26, 10.026], [0.804, 5.069, 8.659], [7.335, 1.397, 0.192], [1.924, 5.302, 0.903], [0.022, 9.197, 6.751], [3.57, 2.843, 4.655], [4.966, 4.999, 2.116]], "O": [[6.195, 7.07, 1.371], [4.56, 10.099, 1.419], [7.522, 3.745, 7.843], [6.79, 8.195, 8.185], [9.484, 1.563, 2.503], [1.445, 7.056, 3.09], [4.626, 5.241, 5.137], [3.688, 7.467, 1.925], [4.81, 0.498, 4.07], [2.804, 0.512, 7.346], [8.736, 6.372, 8.145], [9.833, 0.017, 4.436], [5.537, 10.145, 6.733], [0.091, 8.892, 1.871], [7.166, 4.867, 3.955], [7.765, 0.032, 8.346], [2.257, 8.766, 5.345], [3.279, 5.644, 8.315], [0.846, 2.323, 4.933], [1.662, 4.342, 3.397], [3.518, 1.907, 2.125], [2.345, 10.208, 3.062], [1.251, 6.778, 6.843], [8.456, 6.633, 0.354], [5.883, 2.64, 2.977], [10.351, 1.643, 7.111], [4.13, 7.794, 9.46], [5.675, 3.472, 9.752], [9.705, 4.15, 6.311], [8.377, 7.851, 2.687], [7.416, 0.2, 3.403], [1.036, 8.071, 9.975], [2.145, 3.036, 10.112]], "Si": [[8.994, 5.194, 1.109], [1.202, 5.563, 2.404], [10.156, 7.546, 2.901], [1.907, 5.351, 7.452], [7.645, 7.799, 1.198], [0.909, 8.021, 5.856], [8.077, 10.367, 10.055], [5.354, 6.654, 5.517], [4.479, 1.95, 3.547], [1.972, 3.489, 4.736], [0.601, 9.442, 0.303], [6.424, 4.21, 2.693], [9.861, 2.612, 5.892], [3.093, 0.278, 1.711], [5.931, 1.861, 9.894], [6.957, 9.515, 7.239], [5.998, 4.093, 8.184], [1.091, 4.313, 10.159], [4.034, 3.962, 5.9], [4.474, 6.759, 8.249], [7.224, 6.661, 7.714], [8.637, 1.143, 3.85], [9.342, 9.204, 5.43], [4.993, 6.708, 2.489]]}}, "structure_relaxed_by_dft": {"cubic_cell_side_angstrom": 10.444, "positions_angstrom": {"Mg": [[2.673, 7.123, 0.252], [9.773, 0.123, 8.046], [5.127, 9.306, 10.158], [1.302, 0.544, 6.107], [2.63, 1.244, 9.316], [4.61, 1.334, 7.287], [9.342, 4.438, 8.266], [3.67, 9.251, 6.704], [8.772, 2.59, 1.001], [0.475, 0.268, 2.732], [3.332, 3.804, 1.277], [6.186, 5.318, 0.281], [7.684, 4.141, 5.722], [7.735, 6.764, 4.306], [2.928, 8.38, 3.499], [6.148, 9.677, 4.59], [6.384, 0.297, 1.831], [0.024, 7.068, 8.613]], "N": [[4.773, 0.864, 9.333], [6.941, 6.251, 6.113], [1.92, 0.081, 0.493], [7.19, 9.232, 0.473], [7.575, 4.278, 1.419], [4.489, 7.439, 6.738], [9.884, 4.072, 0.162], [4.998, 3.33, 7.08], [2.337, 4.31, 6.194], [7.748, 9.212, 5.808], [8.429, 2.245, 5.074], [5.933, 5.796, 8.639], [10.054, 7.814, 4.642], [9.968, 5.879, 2.348], [5.447, 7.497, 3.996], [9.749, 10.246, 10.022], [0.807, 5.069, 8.664], [7.334, 1.4, 0.186], [1.936, 5.295, 0.906], [0.037, 9.202, 6.74], [3.56, 2.844, 4.65], [4.962, 4.999, 2.114]], "O": [[6.196, 7.065, 1.375], [4.56, 10.1, 1.427], [7.527, 3.741, 7.86], [6.796, 8.197, 8.184], [9.468, 1.574, 2.5], [1.45, 7.052, 3.097], [4.616, 5.247, 5.125], [3.689, 7.474, 1.92], [4.792, 0.494, 4.08], [2.8, 0.513, 7.337], [8.738, 6.369, 8.147], [9.823, 0.021, 4.428], [5.528, 10.137, 6.728], [0.095, 8.894, 1.875], [7.162, 4.861, 3.95], [7.767, 0.041, 8.342], [2.272, 8.756, 5.341], [3.286, 5.626, 8.317], [0.837, 2.312, 4.929], [1.632, 4.333, 3.402], [3.509, 1.912, 2.118], [2.333, 10.214, 3.062], [1.26, 6.781, 6.852], [8.455, 6.633, 0.354], [5.874, 2.633, 2.97], [10.343, 1.652, 7.115], [4.121, 7.788, 9.467], [5.657, 3.47, 9.749], [9.703, 4.162, 6.301], [8.376, 7.843, 2.691], [7.405, 0.197, 3.399], [1.039, 8.057, 9.972], [2.155, 3.029, 10.105]], "Si": [[8.988, 5.191, 1.105], [1.203, 5.559, 2.402], [10.156, 7.546, 2.898], [1.907, 5.346, 7.455], [7.644, 7.798, 1.199], [0.916, 8.015, 5.849], [8.078, 10.364, 10.054], [5.352, 6.654, 5.518], [4.469, 1.947, 3.544], [1.961, 3.487, 4.74], [0.606, 9.433, 0.302], [6.419, 4.204, 2.684], [9.848, 2.616, 5.891], [3.088, 0.281, 1.708], [5.928, 1.854, 9.882], [6.956, 9.52, 7.238], [5.997, 4.096, 8.184], [1.098, 4.307, 10.16], [4.032, 3.966, 5.89], [4.47, 6.753, 8.254], [7.225, 6.661, 7.717], [8.623, 1.146, 3.851], [9.342, 9.205, 5.428], [4.991, 6.709, 2.491]]}}, "run_times": ["melt and quench on the learned potential PET-MAD-S 1.6 (with VASP's single points, to correct its pressure), 6 runs (97 atoms): 4,714 to 6,006 s each on 4 vCPUs (AMD EPYC).", "r²SCAN+rVV10 relaxation in VASP, 6 runs (97 atoms): 210 to 728 s each on 16 vCPUs (AMD EPYC).", "r²SCAN response to a field in VASP, 4 runs (97 atoms): 325 to 1,159 s each on 16 vCPUs (AMD EPYC, Intel Xeon).", "r²SCAN+rVV10 force constants in VASP, 4 runs (97 atoms): 460 to 1,167 s each on 16 vCPUs (AMD EPYC).", "r²SCAN+rVV10 elastic constants in VASP, 6 runs (97 atoms): 640 to 1,155 s each on 16 vCPUs (AMD EPYC, Intel Xeon).", "HSE06 levels in VASP, 4 runs (97 atoms): 117 to 160 s each on 16 vCPUs (AMD EPYC).", "r²SCAN optical spectrum in VASP, 4 runs (97 atoms): 509 to 1,006 s each on 16 vCPUs (AMD EPYC, Intel Xeon)."]}